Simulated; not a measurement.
{"material": "amorphous SiO₂/largely crystalline HfO₂ with an oxide layer of 50% V and 50% Zr", "family": "dipole layers between amorphous silica and largely crystalline hafnia", "design": {"dopant": "V", "codopant": "Zr", "share": 50}, "added_cations_1e14_per_cm2": {"V": 3.63, "Zr": 3.63}, "method": "Learned potentials made this structure. NEP89 quenched the two films, and PET-MAD relaxed them, and then, with every mass set to 25 u, melted the middle of the stack at 5000 K, held it at 3200 K for 4.5 ps, cooled it to 1400 K in 9 ps and then to 100 K, and relaxed it. r²SCAN at 500 eV (PAW, Γ point, dipole correction) then relaxed it for up to 12 steps, towards 0.12 eV/Å. Atoms tagged 0 stayed where the potentials put them, and those tagged 2 moved as one body. The undoped stacks' and crystalline oxides' values were calculated beforehand in the DFT code, with the same PAW files. A threshold shift is the vacuum step of a blank, which is the same stack with a layer of HfO₂, less this stack's.", "check_against_measurements": "This method missed its check: for six elements, differences between mean shifts were 0.32 V off, where 0.25 was allowed and predicting no change gives 0.44. That supports a large change's direction, and not its size. The other quantities are unchecked. No measured shift was compared for V. No measured shift was compared for Zr.", "limits": "There is no silicon channel, gate metal or fixed charge, and the layer was put at the interface by hand. The potentials have no explicit long-range electrostatics. PET-MAD's energies favour large dipoles more than r²SCAN's do, so it probably exaggerates differences between layers. The slab's free faces can set its gap. The melt's height is fixed by an assumed volume for each oxide, which the added thickness mostly repeats.", "note": "This is one small glass. Its step scatters from glass to glass by 0.6 to 1.2 V, depending on the layer, so only the mean of many is a prediction. A state's shares are as the DFT code divides it among the atoms, and another division would give other shares.", "zero_of_the_shifts": "The blank only adds HfO₂ to HfO₂, which should shift nothing, yet its vacuum step lies 0.26 ± 0.05 V from that of the stack with no layer, for an unknown cause. So the zero of these shifts is unsure by about that much, and those from the blank were mostly more negative than the measured ones. This layer's mean shift is negative from the blank and positive from the stack with no layer, so the calculation doesn't show which way it moves a threshold.", "threshold_shift_of_all_cells_V": {"mean": -0.211, "standard_error": 0.069, "cells": 127, "mean_from_the_stack_with_no_layer": 0.052}, "r2SCAN": {"vacuum_step_hafnia_less_silica_eV": -1.123, "slab_gap_eV": 2.178, "highest_filled_state_shares": {"Si": 0.0, "O": 0.95, "Hf": 0.05, "V": 0.0, "Zr": 0.0}, "lowest_empty_state_shares": {"Si": 0.0, "O": 0.24, "Hf": 0.03, "V": 0.74, "Zr": 0.0}, "threshold_shift_V": -0.809, "largest_force_left_eV_per_angstrom": 0.342, "dopants": {"V": {"effective_coordination_number": 4.05, "oxygen_bond_angstrom": 1.726, "share_of_its_oxygens_on_Si": 0.06, "share_of_its_oxygens_on_Hf": 0.71}, "Zr": {"effective_coordination_number": 4.93, "oxygen_bond_angstrom": 2.064, "share_of_its_oxygens_on_Si": 0.21, "share_of_its_oxygens_on_Hf": 0.63}}, "Si_O_Si_bridges": 46, "oxygens_on_one_Si": 4, "O_O_bonds": 0}, "structure_from_the_learned_potentials": {"cell_angstrom": [10.5, 10.5, 30.0], "elements": "Si O O O O Si Si O O O Si O Si O O Si Si O Si Si O O O O O O O Si O O Si O O O O O O O Si O Si Si O O Si O Si O O O O Si O O O O Si O O O Si O O Si O O Si O O Si Si Si O Hf Hf O O O O O O O O Hf O Hf O O O O O Hf O Hf O Hf O O O O O Hf Hf O O Hf Hf O O O O O Hf Hf O O O O Hf Hf O O O O Hf Hf O O O O Hf Hf O O Hf Hf O Hf Hf O O O Hf O O V O Zr O O Zr O O Zr V O O O O O V Zr O O O O O O V O", "tags": "00000101101101110010101010110010110000110110010101101101111000011010010022122212111111222121212112212111221211122211112212211211122222211221221111111111111111111111111111", "positions_angstrom": [[2.89, 8.423, 5.973], [7.888, 6.806, 6.322], [8.286, 2.009, 7.3], [9.665, 8.575, 5.825], [4.387, 8.602, 5.398], [9.098, 2.173, 12.54], [6.776, 9.222, 8.855], [4.135, 3.358, 9.988], [9.573, 1.57, 13.964], [8.072, 8.752, 7.991], [10.315, 8.79, 11.526], [0.421, 5.408, 10.22], [1.938, 3.24, 7.04], [7.328, 10.497, 9.713], [0.032, 5.145, 12.757], [9.498, 6.131, 9.979], [1.843, 8.073, 8.514], [3.144, 2.26, 6.561], [6.946, 7.166, 13.908], [1.388, 6.0, 6.515], [6.15, 2.056, 10.72], [4.971, 0.527, 5.808], [3.213, 0.554, 15.631], [1.742, 9.541, 5.616], [8.469, 5.574, 11.112], [8.966, 5.626, 8.51], [9.777, 7.705, 10.395], [8.893, 5.149, 12.625], [0.643, 9.047, 7.973], [0.4, 2.81, 6.736], [0.422, 1.137, 10.281], [2.182, 4.626, 6.278], [4.014, 8.25, 11.879], [5.474, 1.433, 17.22], [7.006, 9.18, 5.563], [5.868, 2.868, 6.252], [1.496, 6.551, 8.047], [10.315, 5.756, 6.218], [2.511, 7.759, 11.567], [6.042, 8.266, 9.961], [8.16, 8.385, 6.397], [6.803, 0.651, 11.095], [7.944, 1.015, 12.215], [10.125, 0.452, 6.346], [8.85, 5.644, 6.886], [2.015, 1.493, 10.246], [0.329, 9.528, 6.436], [2.262, 8.162, 10.023], [4.987, 1.571, 8.312], [10.135, 2.149, 11.313], [2.4, 6.183, 11.858], [9.874, 1.693, 7.317], [0.147, 10.142, 10.722], [7.387, 8.511, 14.707], [2.157, 7.042, 5.538], [6.529, 7.59, 12.393], [5.571, 8.504, 11.509], [1.974, 3.744, 11.379], [8.402, 3.598, 12.8], [5.635, 9.435, 7.728], [4.702, 1.822, 6.719], [6.578, 3.609, 8.614], [3.113, 8.473, 7.59], [1.2, 5.128, 11.611], [1.215, 8.404, 12.294], [1.97, 3.516, 8.625], [2.55, 3.03, 10.056], [10.328, 1.296, 8.802], [8.047, 4.34, 6.422], [5.475, 2.689, 9.399], [7.188, 3.207, 7.144], [5.518, 9.542, 6.115], [3.516, 2.038, 22.774], [0.015, 0.567, 24.167], [10.167, 1.966, 15.953], [7.011, 2.037, 22.779], [5.26, 4.525, 24.544], [5.266, 6.966, 24.595], [5.354, 8.641, 20.758], [5.267, 9.774, 24.54], [3.103, 6.366, 19.12], [1.78, 3.397, 20.914], [8.77, 8.651, 20.932], [3.546, 9.997, 20.446], [0.379, 6.111, 18.949], [10.473, 4.714, 20.484], [0.012, 4.565, 22.587], [0.01, 7.289, 22.782], [0.02, 9.816, 22.583], [6.81, 3.375, 19.182], [1.768, 9.772, 24.538], [4.118, 9.988, 17.17], [3.512, 4.566, 22.589], [3.489, 4.691, 20.489], [0.013, 2.04, 22.781], [7.105, 4.988, 20.39], [1.938, 8.527, 20.929], [3.513, 7.286, 22.784], [8.761, 4.525, 24.543], [5.198, 5.835, 20.451], [7.017, 7.285, 22.776], [1.721, 2.07, 19.206], [9.029, 7.306, 18.918], [3.487, 3.338, 18.965], [1.767, 1.713, 24.591], [3.516, 0.567, 24.166], [5.212, 2.136, 19.318], [8.759, 6.969, 24.602], [7.059, 6.746, 19.133], [5.239, 0.647, 20.662], [8.761, 3.494, 20.934], [3.519, 9.811, 22.584], [7.014, 5.819, 24.171], [8.762, 3.155, 23.069], [5.06, 3.368, 20.994], [3.049, 5.917, 15.352], [0.332, 8.454, 19.121], [8.909, 6.019, 20.608], [7.012, 0.569, 24.17], [8.763, 8.405, 23.067], [3.45, 0.8, 18.732], [1.761, 4.521, 24.543], [8.767, 9.778, 24.535], [5.655, 6.469, 14.551], [8.767, 2.23, 19.273], [1.762, 8.402, 23.067], [7.08, 4.28, 16.127], [9.288, 10.402, 15.885], [7.086, 0.89, 19.005], [5.261, 1.718, 24.597], [5.262, 3.157, 23.069], [5.266, 8.403, 23.068], [1.757, 6.964, 24.597], [7.014, 9.815, 22.586], [0.008, 5.817, 24.172], [7.175, 9.944, 20.468], [1.776, 0.598, 20.655], [1.764, 3.155, 23.067], [3.51, 5.817, 24.174], [8.296, 9.227, 18.572], [8.761, 1.718, 24.596], [7.014, 4.563, 22.588], [10.467, 10.022, 20.406], [8.657, 4.592, 18.381], [8.861, 6.621, 16.892], [4.315, 6.8, 15.72], [3.81, 8.465, 15.909], [7.526, 10.485, 17.187], [10.46, 0.87, 18.872], [1.488, 2.278, 14.496], [8.359, 10.158, 14.12], [8.17, 6.076, 13.728], [3.531, 8.809, 18.753], [5.108, 7.323, 18.989], [1.654, 7.132, 19.708], [9.812, 3.94, 15.934], [1.648, 5.979, 21.025], [1.51, 2.164, 17.0], [8.513, 1.939, 17.179], [8.787, 0.738, 20.772], [2.679, 2.144, 15.607], [6.056, 2.601, 15.756], [5.895, 9.253, 17.614], [4.161, 3.065, 15.292], [5.853, 10.088, 11.851], [4.964, 6.332, 17.258], [6.909, 0.913, 15.045], [0.094, 3.292, 19.064], [8.609, 4.928, 16.757], [9.25, 9.093, 12.675]]}, "structure_after_r2SCAN": {"cell_angstrom": [10.5, 10.5, 30.0], "elements": "Si O O O O Si Si O O O Si O Si O O Si Si O Si Si O O O O O O O Si O O Si O O O O O O O Si O Si Si O O Si O Si O O O O Si O O O O Si O O O Si O O Si O O Si O O Si Si Si O Hf Hf O O O O O O O O Hf O Hf O O O O O Hf O Hf O Hf O O O O O Hf Hf O O Hf Hf O O O O O Hf Hf O O O O Hf Hf O O O O Hf Hf O O O O Hf Hf O O Hf Hf O Hf Hf O O O Hf O O V O Zr O O Zr O O Zr V O O O O O V Zr O O O O O O V O", "tags": "00000101101101110010101010110010110000110110010101101101111000011010010022122212111111222121212112212111221211122211112212211211122222211221221111111111111111111111111111", "positions_angstrom": [[2.89, 8.423, 5.973], [7.888, 6.806, 6.322], [8.286, 2.009, 7.3], [9.665, 8.575, 5.825], [4.387, 8.602, 5.398], [9.217, 1.992, 12.584], [6.776, 9.222, 8.855], [4.15, 3.389, 9.944], [9.572, 1.184, 13.941], [8.072, 8.752, 7.991], [10.36, 8.688, 11.411], [0.489, 5.284, 10.195], [1.938, 3.24, 7.04], [7.289, 10.529, 9.659], [0.163, 5.131, 12.752], [9.575, 6.027, 9.962], [1.843, 8.073, 8.514], [3.144, 2.26, 6.561], [6.973, 6.913, 13.942], [1.388, 6.0, 6.515], [6.098, 2.028, 10.739], [4.971, 0.527, 5.808], [3.513, -0.633, 15.635], [1.742, 9.541, 5.616], [8.582, 5.456, 11.12], [8.966, 5.626, 8.51], [9.9, 7.6, 10.269], [9.034, 5.026, 12.627], [0.643, 9.047, 7.973], [0.4, 2.81, 6.736], [0.488, 1.067, 10.251], [2.182, 4.626, 6.278], [4.047, 8.248, 11.869], [5.713, 0.172, 17.177], [7.006, 9.18, 5.563], [5.868, 2.868, 6.252], [1.496, 6.551, 8.047], [10.315, 5.756, 6.218], [2.553, 7.73, 11.538], [6.11, 8.242, 9.993], [8.16, 8.385, 6.397], [6.817, 0.644, 11.072], [8.034, 0.958, 12.085], [10.125, 0.452, 6.346], [8.85, 5.644, 6.886], [2.08, 1.436, 10.166], [0.329, 9.528, 6.436], [2.31, 8.174, 10.007], [4.987, 1.571, 8.312], [10.292, 2.02, 11.385], [2.489, 6.142, 11.767], [9.874, 1.693, 7.317], [0.222, 10.054, 10.648], [7.36, 8.219, 14.857], [2.157, 7.042, 5.538], [6.505, 7.542, 12.506], [5.618, 8.461, 11.541], [2.047, 3.668, 11.384], [8.645, 3.462, 12.875], [5.635, 9.435, 7.728], [4.702, 1.822, 6.719], [6.578, 3.609, 8.614], [3.113, 8.473, 7.59], [1.296, 5.066, 11.584], [1.219, 8.313, 12.26], [1.97, 3.516, 8.625], [2.584, 2.99, 10.028], [10.328, 1.296, 8.802], [8.047, 4.34, 6.422], [5.482, 2.684, 9.398], [7.188, 3.207, 7.144], [5.518, 9.542, 6.115], [3.765, 0.625, 22.764], [0.264, -0.845, 24.157], [10.35, 0.976, 15.91], [7.26, 0.625, 22.769], [5.51, 3.112, 24.534], [5.516, 5.554, 24.585], [5.588, 7.253, 20.773], [5.516, 8.362, 24.53], [3.323, 5.013, 19.108], [2.012, 2.011, 20.891], [9.007, 7.269, 20.874], [3.808, 8.639, 20.464], [0.617, 4.743, 18.973], [10.686, 3.346, 20.488], [0.262, 3.153, 22.577], [0.259, 5.876, 22.772], [0.27, 8.404, 22.573], [7.073, 2.027, 19.14], [2.017, 8.359, 24.528], [4.364, 8.757, 17.186], [3.762, 3.154, 22.578], [3.745, 3.299, 20.479], [0.263, 0.628, 22.771], [7.387, 3.645, 20.371], [2.208, 7.136, 20.926], [3.763, 5.874, 22.774], [9.011, 3.112, 24.532], [5.445, 4.416, 20.364], [7.267, 5.872, 22.766], [1.939, 0.72, 19.221], [9.281, 5.946, 19.0], [3.747, 2.0, 18.94], [2.017, 0.301, 24.58], [3.766, -0.845, 24.155], [5.49, 0.764, 19.313], [9.009, 5.557, 24.592], [7.286, 5.541, 19.21], [5.511, -0.737, 20.663], [8.987, 2.116, 20.918], [3.769, 8.399, 22.574], [7.263, 4.406, 24.161], [9.011, 1.742, 23.059], [5.299, 1.964, 20.982], [3.387, 4.737, 15.079], [0.591, 7.081, 19.155], [9.156, 4.674, 20.736], [7.262, -0.843, 24.16], [9.012, 6.992, 23.057], [3.699, -0.516, 18.758], [2.01, 3.109, 24.533], [9.017, 8.365, 24.525], [5.791, 6.025, 14.511], [9.001, 0.807, 19.294], [2.012, 6.99, 23.056], [7.277, 3.327, 16.204], [9.411, 9.627, 15.505], [7.306, -0.512, 18.969], [5.511, 0.306, 24.587], [5.512, 1.745, 23.059], [5.516, 6.99, 23.058], [2.007, 5.551, 24.586], [7.263, 8.402, 22.576], [0.258, 4.405, 24.162], [7.393, 8.555, 20.453], [2.031, -0.777, 20.662], [2.014, 1.743, 23.057], [3.76, 4.404, 24.164], [8.621, 7.908, 18.444], [9.011, 0.305, 24.586], [7.264, 3.15, 22.578], [10.727, 8.649, 20.423], [8.836, 3.597, 18.518], [9.081, 5.533, 16.892], [4.446, 5.75, 15.674], [3.663, 7.25, 16.053], [7.845, 9.093, 17.105], [10.718, -0.499, 18.922], [1.604, 0.977, 14.524], [8.269, 9.869, 13.903], [8.279, 5.97, 13.685], [3.864, 7.502, 18.772], [5.33, 5.962, 18.967], [1.891, 5.741, 19.747], [10.055, 2.942, 16.088], [1.898, 4.587, 21.051], [1.68, 0.902, 17.03], [8.784, 0.677, 17.241], [9.002, -0.67, 20.781], [2.818, 0.892, 15.65], [6.064, 1.709, 15.96], [6.14, 7.979, 17.46], [4.129, 2.03, 15.524], [5.958, 10.034, 11.881], [5.152, 5.126, 17.15], [6.83, 0.624, 14.585], [0.277, 1.946, 19.049], [8.8, 3.865, 16.845], [9.152, 8.889, 12.425]]}, "run_times": ["melt and quench of 2 cells with the learned potential PET-MAD, 64 runs (170 atoms): 2,926 to 6,431 s each on 4 vCPUs (AMD EPYC, Intel Xeon).", "r²SCAN relaxation, 128 runs (170 atoms): 110 to 1,240 s each on 16 vCPUs (AMD EPYC, Intel Xeon).", "HSE06 single point, 3 runs (170 atoms): 637 to 2,384 s each on 16 vCPUs (AMD EPYC, Intel Xeon)."]}